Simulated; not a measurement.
{"subject": "A step of wet etching: the In–O bond of In(OH)₂(H₂O)–OIn(OH)₂(H₂O), attacked in water by HF₂⁻ with NH₄⁺, with 3 further water molecules", "context": "The cluster is a free molecule that stands for one site of In₂O₃, with no lattice to hold it. A metal starts with at most four neighbours here, fewer than it has in many solids, and so may react far more easily than its film. Its levels include its uptake of water, which is taken to be fast, so they aren't like for like with a nonmetal's. It can take up only the case's own few waters, which it shares with any second metal, so it may still have too few. The etchant is met in buffered HF. Clusters and etchants are crossed systematically, so this needn't be a workable etch, and one step's rate isn't a film's etch rate.", "cluster_smiles": "[OH][In]([OH])(<-[OH2])[O:2][In:1]([OH])([OH])<-[OH2]", "etchant_smiles": "[F-:3].F.[NH4+]", "numbered_atoms": "1 is the centre, 2 leaves it, and 3 or an atom like it attacks. Protons on N, O, S and halogens are free to move, so the names are of the starting forms.", "total_charge": 0, "method": {"search": "A learned potential (OrbMol-v2), with a correction for the solvent that we fitted to DFT, searched at random for the complexes, intermediates and saddles, with protons passing directly or by way of the other molecules. It kept only paths on which the named etchant breaks the named bond, though a water may bind the centre too, and which leave the cluster's other bonds whole. So an attack by another of the molecules, on another bond or on a capping group may be faster. It also left out structures with a further bridge to a metal, which can be much lower. Most of that search ran on a quicker network that we taught to copy the potential, which then refined the lowest. A second search tried more of the waters on each metal, and other ways of sharing them and their protons, at the minima and saddles of the likelier paths, and a third did so again at those that then seemed to decide the barrier. DFT converged those that seemed clearly lower, and ωB97M-V chose among them. B3LYP-D4 binds each of a metal's ligands about 10 kJ/mol more weakly than ωB97M-V. That, and its liking for H₃O⁺, were then allowed for in choosing those forms, the paths and the side wells. All structures are closed shells, so no path by way of radicals, or of the solid's own electrons and holes, was searched.", "structures_and_vibrations": "B3LYP-D4 in PySCF, in a C-PCM continuum of water with SMD's radii (but at least 2 Å for metals), then converged the lowest candidates, followed each saddle downhill to both its ends by relaxations in short steps, and gave the vibrations, by differences of its forces. Its basis is def2-SVP on H to F, and def2-TZVP on heavier atoms without the main groups' f functions, with diffuse functions on N, chalcogens and halogens. Every structure, vibration and energy here is from DFT or beyond. ", "energies": "Final energies are single points by PySCF, in the def2-TZVPD basis with density fitting, in SMD's continuum of water at 25 °C, with SMD18's radii for Br and I and at least 2 Å for each metal. Elements past Kr have def2's scalar-relativistic core potentials, and there is no other relativity, no spin–orbit coupling and no counterpoise correction. The second continuum is C-PCM, with 1.2 times the van der Waals radii (1.32 Å for H, and at least 2.4 Å for metals) and no surface tensions. The values in a vacuum are on the same structures. There most ions with two or more negative charges don't bind their last electrons, which only the basis holds in. CCSD(T) is a composite estimate of its basis limit in a vacuum, with ωB97M-V's solvation energy added: Hartree–Fock in quadruple zeta, MP2's correlation extrapolated from triple and quadruple zeta (both by PySCF), and Psi4's DLPNO-CCSD(T) less its local MP2 in triple zeta, with its normal cut-offs, but for a tight one on pairs and looser ones on triples. The bases are jun-cc-pV(n+d)Z for H, B to F and Al to Cl, cc-pwCVnZ for the d block, and aug-cc-pwCVnZ less its highest diffuse shell for the heavier p block, with core potentials from Cu on. The d block's outer cores and the heavier p block's d shells are correlated, and other cores are frozen. On 14 small reactions of ours, the local approximation was 0.014 eV (0.6% of their mean size) from canonical CCSD(T) on average, and at most 0.04 eV (3%), and bound every complex a little too weakly.", "charges_and_bond_orders": "Charges, Wiberg's bond orders (both in intrinsic atomic orbitals) and frontier levels are ωB97M-V's in SMD. Atoms are numbered by their lines in that point's own structure, and angles are in degrees.", "free_energies": "A free energy adds to each method's energy the zero-point and thermal terms of a rigid rotor and harmonic oscillator, with Grimme's free-rotor entropy for soft modes, at 1 mol/L. Each state is the lowest arrangement that was found for it, with no symmetry number or entropy of conformers, so values are for one bond. Changes of conformer and of hydrogen bonds, the moves of protons away from an intermediate's centre or within the reactants' and products' complexes, and a metal's uptake of water are all taken to be fast.", "barriers_and_rates": "The barrier is the largest rise in free energy along the path, from the separate reactants, their complex, or any intermediate that is reached before that rise's top. B3LYP-D4, with estimated thermal terms, judges which minima off the path are so reached. But where such a minimum seemed deep enough to raise the barrier, and its way in lay within about 30 kJ/mol of that top, ωB97M-V at 25 °C settles it for all methods. Every method's barrier is along the path that is lowest by ωB97M-V, which needn't be its own lowest. Rates are Eyring's, with no tunnelling or recrossing. The continuum is that of pure water at 25 °C at every temperature, which is a rough stand-in for a hot or concentrated bath, and its own entropy is counted in the energy. Bringing molecules together costs a gas's entropy here, so a barrier from the separate reactants probably grows too fast with temperature, by roughly 15 kJ/mol in 100 K, and these rates give no reliable activation energy."}, "known_errors": "These calculations missed their check against measurements, in every method. On 31 measured rates of molecules in water, ωB97M-V's barriers are 13 kJ/mol (17%) off on average, which is over a hundredfold in rate. It orders 49 of 53 clearly different pairs of molecules' rates rightly, but its differences are about as far off as the measured ones are large. Against 19 etch rates of Si, Ge and their compounds, each taken as one site's barrier, it's 27 kJ/mol (30%) off, and orders only 16 of 21 clear pairs rightly, so it doesn't predict selectivities. Its 22 activation energies are 30 kJ/mol (51%) too low on average. No molecule tested an oxidation, fluoride's attack on Si, or any bond of Si or Ge but Si–O, and nothing tested HfO₂, ZrO₂, a low-k film or any III–V compound but AlN. For metals, ωB97M-V's barriers are 15 kJ/mol (29%) too low on average for eight exchanges on dissolved Al and Ga. Against nine etch rates of metals' oxides they are 44 (54%) too low, and order only 8 of 14 clear pairs rightly. In our own tests, three new searches in place of the one, with an earlier and less thorough way of following them up, moved 102 barriers by 4 kJ/mol (6%) on average, 13 of them by over 10, and by at most 26. Converging and vibrating the structures again in a triple-zeta basis on every atom moved 21 smaller cases' barriers by 1.2 kJ/mol (1.4%) on average, and by at most 4. The forces leave out the grid's response. Adding it, on a finer grid, moved 34 structures' free energies by 0.3 kJ/mol on average (0.4% of a typical barrier), and by at most 3.", "separate_reactants": {"about": "The zero of every level is the cluster alone at 1 mol/L, and the etchant together with its waters at 1 mol/L, each in the continuum. That leaves out the coming together of HF₂⁻ and NH₄⁺ from a dilute bath, whose free energy is +11 kJ/mol by ωB97M-V at 1 mol/L, from three waters round each. The cluster's form has OH(In) and OH(In)(In) in place of the named form's O(In)(In) and OH₂(In), since none was found that is clearly lower by ωB97M-V. Its metal has taken up no more water there, so the other levels include any that it then binds.", "cluster": {"centre": "In6", "centre's_charge": 1.66, "centre's_neighbours": [{"atoms": "In6–O5", "group": "OH(In), which leaves", "length_ang": 2.16, "bond_order": 0.38, "charge": -0.91, "hydrogen_bonds_accepted": 0}, {"atoms": "In6–O7", "group": "OH", "length_ang": 2.063, "bond_order": 0.56, "charge": -0.96, "hydrogen_bonds_accepted": 1, "angle_from_the_leaving_atom": 94}, {"atoms": "In6–O8", "group": "OH", "length_ang": 2.091, "bond_order": 0.5, "charge": -0.92, "hydrogen_bonds_accepted": 1, "angle_from_the_leaving_atom": 99}, {"atoms": "In6–O9", "group": "OH", "length_ang": 2.041, "bond_order": 0.64, "charge": -0.98, "hydrogen_bonds_accepted": 0, "angle_from_the_leaving_atom": 112}], "highest_filled_eV": -10.6, "lowest_empty_eV": -0.136}, "etchant_with_its_waters": {"molecules": "HF₂⁻ + NH₄⁺ + 3 H₂O", "highest_filled_eV": -11.541}}, "mechanism": "binding first: the metal takes a new group, beside its waters or in place of one, and the bond breaks afterwards", "lowest_path_found": [{"point": "the reactants' complex", "molecules": "In₂H₁₅O₁₀⁺ + 2 F⁻ + NH₄⁺", "free_energy_at_25_C_kJ_per_mol": {"ωB97M-V": -74.8, "PBE0-D3(BJ)": -65.4, "r²SCAN-D4": -92.2, "LC-ωPBE-D3(BJ)": -70.6, "ωB97M-V in C-PCM": -101.1}, "energy_without_thermal_terms_by_ωB97M-V_kJ_per_mol": -159.3, "centre": "In6", "centre's_charge": 1.62, "centre's_neighbours": [{"atoms": "In6–O5", "group": "OH(In), which leaves", "length_ang": 2.124, "bond_order": 0.42, "charge": -0.91, "hydrogen_bonds_accepted": 0}, {"atoms": "In6–O7", "group": "OH", "length_ang": 2.088, "bond_order": 0.49, "charge": -0.93, "hydrogen_bonds_accepted": 1, "angle_from_the_leaving_atom": 108}, {"atoms": "In6–O8", "group": "OH₂", "length_ang": 2.257, "bond_order": 0.29, "charge": -0.77, "hydrogen_bonds_accepted": 0, "angle_from_the_leaving_atom": 87}, {"atoms": "In6–O9", "group": "OH", "length_ang": 2.05, "bond_order": 0.62, "charge": -0.99, "hydrogen_bonds_accepted": 0, "angle_from_the_leaving_atom": 123}, {"atoms": "In6–O13", "group": "OH₂", "length_ang": 2.292, "bond_order": 0.28, "charge": -0.76, "hydrogen_bonds_accepted": 0, "angle_from_the_leaving_atom": 86}]}, {"point": "saddle 1", "what": "Between the two ends of its descents, In6–F10 forms.", "unstable_mode_per_cm": "67i", "that_mode_mostly_changes": ["In6–F10"], "free_energy_at_25_C_kJ_per_mol": {"ωB97M-V": -53.2, "PBE0-D3(BJ)": -43.6, "r²SCAN-D4": -67.4, "LC-ωPBE-D3(BJ)": -47.4, "ωB97M-V in C-PCM": -69.8}, "energy_without_thermal_terms_by_ωB97M-V_kJ_per_mol": -142.8, "centre": "In6", "centre's_charge": 1.61, "centre's_neighbours": [{"atoms": "In6–O5", "group": "OH(In), which leaves", "length_ang": 2.12, "bond_order": 0.4, "charge": -0.9, "hydrogen_bonds_accepted": 0}, {"atoms": "In6–O7", "group": "OH", "length_ang": 2.098, "bond_order": 0.47, "charge": -0.9, "hydrogen_bonds_accepted": 2, "angle_from_the_leaving_atom": 99}, {"atoms": "In6–O8", "group": "OH", "length_ang": 2.094, "bond_order": 0.51, "charge": -0.93, "hydrogen_bonds_accepted": 1, "angle_from_the_leaving_atom": 94}, {"atoms": "In6–O9", "group": "OH", "length_ang": 2.042, "bond_order": 0.63, "charge": -0.98, "hydrogen_bonds_accepted": 0, "angle_from_the_leaving_atom": 120}, {"atoms": "In6–F10", "group": "F", "length_ang": 2.842, "bond_order": 0.1, "charge": -0.7, "hydrogen_bonds_accepted": 3, "angle_from_the_leaving_atom": 64}]}, {"point": "intermediate 1", "what": "an intermediate with the bond whole, and a new group other than water on the metal", "molecules": "In₂H₁₅O₁₀F + F⁻ + NH₄⁺", "free_energy_at_25_C_kJ_per_mol": {"ωB97M-V": -90.6, "PBE0-D3(BJ)": -67.6, "r²SCAN-D4": -103.1, "LC-ωPBE-D3(BJ)": -81.1, "ωB97M-V in C-PCM": -119.3}, "energy_without_thermal_terms_by_ωB97M-V_kJ_per_mol": -165.6, "centre": "In6", "centre's_charge": 1.58, "centre's_neighbours": [{"atoms": "In6–O5", "group": "OH(In), which leaves", "length_ang": 2.134, "bond_order": 0.41, "charge": -0.91, "hydrogen_bonds_accepted": 0}, {"atoms": "In6–O7", "group": "OH₂", "length_ang": 2.268, "bond_order": 0.28, "charge": -0.76, "hydrogen_bonds_accepted": 0, "angle_from_the_leaving_atom": 90}, {"atoms": "In6–O8", "group": "OH₂", "length_ang": 2.253, "bond_order": 0.29, "charge": -0.77, "hydrogen_bonds_accepted": 0, "angle_from_the_leaving_atom": 88}, {"atoms": "In6–O9", "group": "OH", "length_ang": 2.078, "bond_order": 0.57, "charge": -1.01, "hydrogen_bonds_accepted": 0, "angle_from_the_leaving_atom": 174}, {"atoms": "In6–F10", "group": "F", "length_ang": 2.127, "bond_order": 0.36, "charge": -0.7, "hydrogen_bonds_accepted": 1, "angle_from_the_leaving_atom": 88}, {"atoms": "In6–O14", "group": "OH₂", "length_ang": 2.308, "bond_order": 0.26, "charge": -0.76, "hydrogen_bonds_accepted": 0, "angle_from_the_leaving_atom": 83}]}, {"point": "saddle 2", "what": "Between the two ends of its descents, In6–F11 forms.", "unstable_mode_per_cm": "82i", "that_mode_mostly_changes": ["In6–F11"], "free_energy_at_25_C_kJ_per_mol": {"ωB97M-V": -61.9, "PBE0-D3(BJ)": -41.4, "r²SCAN-D4": -74.6, "LC-ωPBE-D3(BJ)": -52.3, "ωB97M-V in C-PCM": -85.2}, "energy_without_thermal_terms_by_ωB97M-V_kJ_per_mol": -143.6, "centre": "In6", "centre's_charge": 1.57, "centre's_neighbours": [{"atoms": "In6–O5", "group": "OH(In), which leaves", "length_ang": 2.127, "bond_order": 0.4, "charge": -0.91, "hydrogen_bonds_accepted": 0}, {"atoms": "In6–O7", "group": "OH", "length_ang": 2.117, "bond_order": 0.45, "charge": -0.93, "hydrogen_bonds_accepted": 1, "angle_from_the_leaving_atom": 103}, {"atoms": "In6–O8", "group": "OH", "length_ang": 2.064, "bond_order": 0.59, "charge": -1.0, "hydrogen_bonds_accepted": 0, "angle_from_the_leaving_atom": 141}, {"atoms": "In6–O9", "group": "OH₂", "length_ang": 2.312, "bond_order": 0.25, "charge": -0.78, "hydrogen_bonds_accepted": 0, "angle_from_the_leaving_atom": 88}, {"atoms": "In6–F10", "group": "F", "length_ang": 2.148, "bond_order": 0.35, "charge": -0.7, "hydrogen_bonds_accepted": 1, "angle_from_the_leaving_atom": 85}, {"atoms": "In6–F11", "group": "F", "length_ang": 2.662, "bond_order": 0.14, "charge": -0.72, "hydrogen_bonds_accepted": 2, "angle_from_the_leaving_atom": 69}]}, {"point": "intermediate 2", "what": "an intermediate with the bond whole, and a new group other than water on the metal", "molecules": "In₂H₁₃O₉F₂⁻ + NH₄⁺ + H₂O", "free_energy_at_25_C_kJ_per_mol": {"ωB97M-V": -93.2, "PBE0-D3(BJ)": -70.7, "r²SCAN-D4": -107.0, "LC-ωPBE-D3(BJ)": -84.1, "ωB97M-V in C-PCM": -128.6}, "energy_without_thermal_terms_by_ωB97M-V_kJ_per_mol": -166.5, "centre": "In6", "centre's_charge": 1.58, "centre's_neighbours": [{"atoms": "In6–O5", "group": "OH(In), which leaves", "length_ang": 2.176, "bond_order": 0.35, "charge": -0.91, "hydrogen_bonds_accepted": 0}, {"atoms": "In6–O7", "group": "OH₂", "length_ang": 2.364, "bond_order": 0.22, "charge": -0.72, "hydrogen_bonds_accepted": 0, "angle_from_the_leaving_atom": 82}, {"atoms": "In6–O8", "group": "OH", "length_ang": 2.143, "bond_order": 0.42, "charge": -0.94, "hydrogen_bonds_accepted": 1, "angle_from_the_leaving_atom": 85}, {"atoms": "In6–O9", "group": "OH", "length_ang": 2.15, "bond_order": 0.41, "charge": -0.92, "hydrogen_bonds_accepted": 1, "angle_from_the_leaving_atom": 100}, {"atoms": "In6–F10", "group": "F", "length_ang": 2.089, "bond_order": 0.42, "charge": -0.74, "hydrogen_bonds_accepted": 0, "angle_from_the_leaving_atom": 164}, {"atoms": "In6–F11", "group": "F", "length_ang": 2.137, "bond_order": 0.35, "charge": -0.7, "hydrogen_bonds_accepted": 1, "angle_from_the_leaving_atom": 84}]}, {"point": "saddle 3", "what": "Between the two ends of its descents, In6–O5 breaks.", "unstable_mode_per_cm": "104i", "that_mode_mostly_changes": ["O5–In6"], "free_energy_at_25_C_kJ_per_mol": {"ωB97M-V": -55.5, "PBE0-D3(BJ)": -45.1, "r²SCAN-D4": -67.3, "LC-ωPBE-D3(BJ)": -51.6, "ωB97M-V in C-PCM": -87.4}, "energy_without_thermal_terms_by_ωB97M-V_kJ_per_mol": -134.5, "centre": "In6", "centre's_charge": 1.6, "centre's_neighbours": [{"atoms": "In6–O5", "group": "OH(In), which leaves", "length_ang": 2.974, "bond_order": 0.07, "charge": -0.93, "hydrogen_bonds_accepted": 1}, {"atoms": "In6–O7", "group": "OH", "length_ang": 2.089, "bond_order": 0.49, "charge": -0.92, "hydrogen_bonds_accepted": 2, "angle_from_the_leaving_atom": 65}, {"atoms": "In6–O8", "group": "OH₂", "length_ang": 2.27, "bond_order": 0.28, "charge": -0.75, "hydrogen_bonds_accepted": 0, "angle_from_the_leaving_atom": 93}, {"atoms": "In6–O9", "group": "OH", "length_ang": 2.086, "bond_order": 0.5, "charge": -0.92, "hydrogen_bonds_accepted": 1, "angle_from_the_leaving_atom": 81}, {"atoms": "In6–F10", "group": "F", "length_ang": 2.129, "bond_order": 0.37, "charge": -0.7, "hydrogen_bonds_accepted": 1, "angle_from_the_leaving_atom": 86}, {"atoms": "In6–F11", "group": "F", "length_ang": 2.066, "bond_order": 0.44, "charge": -0.73, "hydrogen_bonds_accepted": 0, "angle_from_the_leaving_atom": 171}]}, {"point": "the products' complex", "molecules": "InH₆O₄F₂⁻ + InH₇O₅ + NH₄⁺ + H₂O", "free_energy_at_25_C_kJ_per_mol": {"ωB97M-V": -57.8, "PBE0-D3(BJ)": -46.4, "r²SCAN-D4": -72.9, "LC-ωPBE-D3(BJ)": -55.1, "ωB97M-V in C-PCM": -91.0}, "energy_without_thermal_terms_by_ωB97M-V_kJ_per_mol": -132.2, "centre": "In6", "centre's_charge": 1.6, "centre's_neighbours": [{"atoms": "In6–O5", "group": "OH₂(In), which leaves", "length_ang": 3.942, "bond_order": 0, "charge": -0.78, "hydrogen_bonds_accepted": 0}, {"atoms": "In6–O7", "group": "OH", "length_ang": 2.14, "bond_order": 0.41, "charge": -0.88, "hydrogen_bonds_accepted": 2}, {"atoms": "In6–O8", "group": "OH", "length_ang": 2.143, "bond_order": 0.41, "charge": -0.88, "hydrogen_bonds_accepted": 2}, {"atoms": "In6–O9", "group": "OH₂", "length_ang": 2.238, "bond_order": 0.3, "charge": -0.76, "hydrogen_bonds_accepted": 0}, {"atoms": "In6–F10", "group": "F", "length_ang": 2.091, "bond_order": 0.42, "charge": -0.74, "hydrogen_bonds_accepted": 0}, {"atoms": "In6–F11", "group": "F", "length_ang": 2.095, "bond_order": 0.41, "charge": -0.74, "hydrogen_bonds_accepted": 0}, {"atoms": "In6–O14", "group": "OH₂", "length_ang": 2.35, "bond_order": 0.23, "charge": -0.72, "hydrogen_bonds_accepted": 0}]}], "barrier": {"at_25_C_kJ_per_mol": {"ωB97M-V": 62.7, "PBE0-D3(BJ)": 46.2, "r²SCAN-D4": 55.7, "LC-ωPBE-D3(BJ)": 54.9, "ωB97M-V in C-PCM": 64.7}, "range_over_the_methods_kJ_per_mol": 18.5, "that_range_as_percent_of_ωB97M-V's_barrier": 30, "by_ωB97M-V_it_runs": "from intermediate 3, a side well that is reached more easily than that top, to saddle 3", "its_parts_by_ωB97M-V_kJ_per_mol": {"energy_in_a_vacuum": 56.7, "the_continuum": 6.2, "zero_point_energy": -1.2, "thermal_enthalpy": -2.4, "minus_T_times_entropy": 3.4}, "the_same_rise_by_the_structures'_B3LYP-D4_kJ_per_mol": 45.9}, "rates": [{"celsius": 25, "barrier_by_ωB97M-V_kJ_per_mol": 62.7, "log10_of_the_rate_per_second_with_1_mol_per_L_of_etchant_with_its_parts_together": {"ωB97M-V": 1.8, "PBE0-D3(BJ)": 4.7, "r²SCAN-D4": 3.0, "LC-ωPBE-D3(BJ)": 3.2, "ωB97M-V in C-PCM": 1.5}}, {"celsius": 80, "barrier_by_ωB97M-V_kJ_per_mol": 63.5, "log10_of_the_rate_per_second_with_1_mol_per_L_of_etchant_with_its_parts_together": {"ωB97M-V": 3.5, "PBE0-D3(BJ)": 5.9, "r²SCAN-D4": 4.5, "LC-ωPBE-D3(BJ)": 4.6, "ωB97M-V in C-PCM": 3.2}}], "other_minima": [{"point": "intermediate 3", "what": "an intermediate with the bond whole, and a new group other than water on the metal", "molecules": "In₂H₁₅NO₈F₂ + 2 H₂O", "free_energy_at_25_C_kJ_per_mol": {"ωB97M-V": -118.2, "PBE0-D3(BJ)": -91.3, "r²SCAN-D4": -123.0, "LC-ωPBE-D3(BJ)": -106.5, "ωB97M-V in C-PCM": -152.1}, "energy_without_thermal_terms_by_ωB97M-V_kJ_per_mol": -197.4, "centre": "In6", "centre's_charge": 1.6, "centre's_neighbours": [{"atoms": "In6–O5", "group": "OH(In), which leaves", "length_ang": 2.157, "bond_order": 0.36, "charge": -0.91, "hydrogen_bonds_accepted": 0}, {"atoms": "In6–O7", "group": "OH₂", "length_ang": 2.312, "bond_order": 0.26, "charge": -0.74, "hydrogen_bonds_accepted": 0, "angle_from_the_leaving_atom": 85}, {"atoms": "In6–O8", "group": "OH", "length_ang": 2.14, "bond_order": 0.41, "charge": -0.89, "hydrogen_bonds_accepted": 2, "angle_from_the_leaving_atom": 85}, {"atoms": "In6–F10", "group": "F", "length_ang": 2.132, "bond_order": 0.35, "charge": -0.67, "hydrogen_bonds_accepted": 1, "angle_from_the_leaving_atom": 94}, {"atoms": "In6–F11", "group": "F", "length_ang": 2.081, "bond_order": 0.43, "charge": -0.73, "hydrogen_bonds_accepted": 0, "angle_from_the_leaving_atom": 174}, {"atoms": "In6–N12", "group": "NH₃", "length_ang": 2.283, "bond_order": 0.33, "charge": -0.81, "hydrogen_bonds_accepted": 0, "angle_from_the_leaving_atom": 89}]}], "ways_into_side_wells": [{"from": "intermediate 2", "to": "intermediate 3", "point": "saddle 4", "what": "Between the two ends of its descents, In6–N12 forms.", "unstable_mode_per_cm": "162i", "that_mode_mostly_changes": ["In6–N12"], "free_energy_at_25_C_kJ_per_mol": {"ωB97M-V": -63.3, "PBE0-D3(BJ)": -38.6, "r²SCAN-D4": -68.8, "LC-ωPBE-D3(BJ)": -47.5, "ωB97M-V in C-PCM": -92.7}, "energy_without_thermal_terms_by_ωB97M-V_kJ_per_mol": -141.2, "centre": "In6", "centre's_charge": 1.6, "centre's_neighbours": [{"atoms": "In6–O5", "group": "OH(In), which leaves", "length_ang": 2.116, "bond_order": 0.42, "charge": -0.89, "hydrogen_bonds_accepted": 0}, {"atoms": "In6–O7", "group": "OH₂", "length_ang": 2.278, "bond_order": 0.27, "charge": -0.75, "hydrogen_bonds_accepted": 0, "angle_from_the_leaving_atom": 87}, {"atoms": "In6–O8", "group": "OH", "length_ang": 2.049, "bond_order": 0.61, "charge": -0.98, "hydrogen_bonds_accepted": 0, "angle_from_the_leaving_atom": 146}, {"atoms": "In6–F10", "group": "F", "length_ang": 2.095, "bond_order": 0.38, "charge": -0.67, "hydrogen_bonds_accepted": 1, "angle_from_the_leaving_atom": 105}, {"atoms": "In6–F11", "group": "F", "length_ang": 2.127, "bond_order": 0.36, "charge": -0.68, "hydrogen_bonds_accepted": 1, "angle_from_the_leaving_atom": 85}, {"atoms": "In6–N12", "group": "NH₃", "length_ang": 3.015, "bond_order": 0.1, "charge": -0.84, "hydrogen_bonds_accepted": 1, "angle_from_the_leaving_atom": 74}]}], "net_reaction": {"about": "That bond's reaction with the neutral reagent, between separate molecules in the continuum with no explicit water, each at 1 mol/L but for water, which is pure. The form of [OH][In]([OH])(<-[OH2])[O][In]([OH])([OH])<-[OH2] that is used has OH(In) and OH(In)(In) in place of the named form's O(In)(In) and OH₂(In), since none was found that is clearly lower by ωB97M-V. Against eight measured equilibria, ωB97M-V's net reactions are 28 kJ/mol (109%) too favourable for the four in which HF replaces a borate's OH, and 6 (47%) off on average for the rest. Against the NBS tables (Wagman et al., J. Phys. Chem. Ref. Data 11, Suppl. 2, 1982), ωB97M-V in SMD hydrates a lone HF 14 kJ/mol (43%) too weakly, and a water 4 kJ/mol (16%) too strongly, which by itself makes the side with HF too high.", "smiles": "F + [OH][In]([OH])(<-[OH2])[O][In]([OH])([OH])<-[OH2] >> [OH][In]([OH])(<-[OH2])[F] + [OH][In]([OH])([OH])<-[OH2]", "free_energy_at_25_C_kJ_per_mol": {"ωB97M-V": -11.5, "PBE0-D3(BJ)": -5.7, "r²SCAN-D4": -6.1, "LC-ωPBE-D3(BJ)": -12.0, "CCSD(T)": -9.9, "ωB97M-V in C-PCM": -0.2}, "energy_without_thermal_terms_by_ωB97M-V_kJ_per_mol": 18.0}, "other_saddles_or_held_points": {"about": "These are the structures' own B3LYP-D4 energies, with no thermal terms, above the reactants' complex. None is on the paths above.", "list": [{"between": ["the products' complex", "an intermediate with the bond whole, and a new group other than water on the metal"], "is_a_saddle": true, "energy_kJ_per_mol": 32.6, "changing_bonds_ang": ["O–In 3.25"]}, {"between": ["intermediate 2", "an intermediate with the bond whole, and a new group other than water on the metal"], "is_a_saddle": true, "energy_kJ_per_mol": 35.2, "changing_bonds_ang": ["O–In 2.45", "O–H 1.22", "O–H 1.49", "O–H 1.21", "O–H 1.04"]}, {"between": ["the products' complex", "intermediate 1"], "is_a_saddle": true, "energy_kJ_per_mol": 46.3, "changing_bonds_ang": ["O–In 3.06"]}]}, "starts_in_the_search": 10188, "series": ["M(OH)₂(H₂O)–OM(OH)₂(H₂O), in which what changes is the element M", "In(OH)₂(H₂O) bound to a metal through O, in which what changes is the group that leaves", "In(OH)₂(H₂O)–OIn(OH)₂(H₂O) with each etchant"], "structures_ang": {"the separate cluster": ["O 0.322 1.838 3.271", "In 0.537 1.237 1.348", "O 1.541 2.060 -0.217", "O 1.267 -0.824 1.585", "O -1.245 0.577 0.370", "In -0.916 -0.709 -1.333", "O 0.227 0.681 -2.341", "O 0.391 -2.078 -0.445", "O -2.656 -1.521 -2.023", "H 0.375 2.805 3.319", "H 1.168 1.620 -1.017", "H 0.954 -1.406 0.780", "H 2.234 -0.898 1.639", "H 0.788 0.245 -3.000", "H -0.058 -2.907 -0.220", "H -1.901 0.219 0.989", "H -3.028 -0.939 -2.705"], "the reactants' complex": ["O 1.346 -2.508 -0.602", "In 0.691 -0.591 -0.011", "O 2.003 -0.280 1.630", "O -0.957 -1.521 1.241", "O -0.007 1.447 0.348", "In -0.950 1.929 2.190", "O -1.792 0.187 2.975", "O 1.006 1.427 3.197", "O -0.942 3.815 2.993", "F -2.129 1.618 -1.346", "F 0.842 -0.212 -3.692", "N 1.415 -2.786 -3.264", "O -2.860 2.237 0.961", "O -0.835 -0.566 -1.720", "O 2.135 0.249 -1.570", "H 0.821 -3.183 -0.146", "H 1.474 0.710 2.598", "H 2.257 -1.119 2.042", "H -1.714 -1.800 0.703", "H -1.398 -0.020 3.836", "H 1.610 2.183 3.254", "H -1.326 -0.885 1.955", "H -1.707 4.306 2.658", "H 1.209 -1.808 -3.593", "H 0.707 -3.433 -3.624", "H -0.644 1.664 -0.369", "H 1.392 -2.768 -2.190", "H 2.336 -3.086 -3.598", "H -2.661 1.966 -0.005", "H -3.580 1.664 1.267", "H -0.315 -0.431 -2.560", "H -1.414 0.250 -1.627", "H 1.698 0.147 -2.480", "H 2.288 1.199 -1.446"], "saddle 1": ["O 1.527 -3.538 -0.005", "In 0.908 -1.572 0.162", "O 2.341 -1.106 1.862", "O -0.688 -2.040 1.693", "O 0.698 0.553 0.249", "In -0.178 1.516 1.922", "O -1.802 0.221 2.212", "O 1.238 0.778 3.277", "O -0.468 3.538 1.892", "F -1.197 2.248 -0.628", "F 0.485 -0.485 -3.302", "N -0.484 1.985 -3.160", "O 2.264 -1.111 -1.615", "O -0.785 -1.583 -1.322", "O -2.662 0.095 -0.395", "H 1.131 -4.061 0.709", "H 1.854 1.469 3.565", "H 2.528 -1.876 2.421", "H -1.177 -1.196 1.991", "H -2.274 0.369 3.045", "H 1.968 -0.379 2.476", "H -0.309 -2.432 2.496", "H -0.837 3.682 1.003", "H -0.075 1.012 -3.250", "H -0.786 2.151 -2.155", "H 0.154 0.913 -0.476", "H -1.292 2.077 -3.784", "H 0.216 2.681 -3.432", "H 2.738 -1.900 -1.922", "H 1.647 -0.839 -2.374", "H -0.423 -1.168 -2.157", "H -1.519 -0.979 -1.002", "H -2.191 0.953 -0.578", "H -2.550 0.024 0.582"], "intermediate 1": ["O 0.893 -3.579 -1.256", "In 0.520 -1.674 -0.475", "O 0.798 -2.006 1.625", "O -1.634 -1.610 -0.447", "O 0.346 0.470 -0.337", "In -0.500 1.555 1.295", "O -2.094 -0.043 1.518", "O 0.739 0.280 2.679", "O -1.115 2.676 2.933", "F -1.726 2.556 -0.127", "F 2.856 1.410 -0.423", "N -2.370 0.598 -1.898", "O 2.818 -1.149 -0.623", "O 1.348 2.899 0.971", "O 0.474 -1.138 -2.800", "H 1.086 -4.181 -0.523", "H 0.790 -0.692 2.293", "H 1.648 -2.441 1.785", "H -1.992 -0.735 0.766", "H -2.991 0.318 1.438", "H 0.344 0.209 3.562", "H -2.056 -2.480 -0.494", "H -1.722 3.371 2.638", "H -2.146 -0.313 -1.407", "H -3.359 0.626 -2.161", "H 1.234 0.855 -0.509", "H -1.799 0.674 -2.745", "H -2.147 1.397 -1.254", "H 3.205 -1.417 -1.471", "H 2.942 -0.151 -0.562", "H 2.050 2.375 0.463", "H 1.753 3.165 1.812", "H 1.134 -1.627 -3.317", "H 0.674 -0.200 -2.950"], "saddle 2": ["O -1.521 1.813 -1.330", "In 0.051 1.421 -0.002", "O 1.695 1.158 1.281", "O -1.156 1.928 1.872", "O -0.709 -0.601 0.186", "In 0.562 -2.271 -0.157", "O 1.982 -1.535 -1.543", "O 0.819 -4.243 0.396", "O 1.969 -1.431 1.473", "F -0.796 -2.748 -1.751", "F -0.333 -2.256 2.350", "N -1.574 -0.437 -2.929", "O 1.447 0.946 -1.725", "O 0.659 3.665 -0.175", "O -0.862 -0.073 3.597", "H -1.342 2.604 -1.861", "H 1.920 -0.417 1.414", "H 2.488 1.559 0.897", "H -1.090 1.172 2.533", "H 1.859 -1.963 -2.403", "H 0.610 -4.279 1.343", "H -2.101 2.032 1.679", "H 1.315 -1.674 2.170", "H -2.515 -0.567 -3.311", "H -1.285 -1.309 -2.414", "H -1.004 -0.763 1.098", "H -0.929 -0.286 -3.711", "H -1.561 0.422 -2.302", "H 1.681 -0.066 -1.709", "H 1.031 1.113 -2.585", "H 1.102 3.998 0.624", "H -0.093 4.264 -0.319", "H -1.637 -0.216 4.160", "H -0.680 -0.958 3.156"], "intermediate 2": ["O 0.100 0.302 2.419", "In 0.584 -0.833 0.687", "O -0.091 -2.777 1.207", "O 1.304 -1.563 -1.318", "O -1.181 -0.199 -0.398", "In -1.114 1.167 -2.090", "O -3.154 0.103 -2.631", "O -0.086 -0.418 -3.103", "O 0.639 2.306 -1.586", "F -1.598 2.288 -3.786", "F -2.256 2.442 -0.811", "N -0.821 2.680 1.484", "O 1.850 0.923 0.104", "O 2.635 -1.551 1.490", "O 1.710 -3.643 2.881", "H -0.531 -0.187 2.968", "H -1.021 -2.741 1.475", "H 2.029 -4.511 2.593", "H 1.204 2.394 -2.368", "H -3.871 0.719 -2.854", "H 0.467 -0.066 -3.816", "H 1.164 -2.518 -1.409", "H -1.349 3.185 2.202", "H 0.757 -1.113 -2.087", "H 0.010 3.231 1.246", "H 1.366 1.535 -0.609", "H -0.511 1.729 1.865", "H -1.411 2.574 0.621", "H 2.029 1.488 0.871", "H -1.841 0.119 0.235", "H 0.924 -3.428 2.283", "H 2.478 -2.335 2.087", "H -3.491 -0.422 -1.886", "H 3.079 -0.881 2.034"], "saddle 3": ["O -3.490 0.071 -0.069", "In -0.052 -1.724 0.378", "O 2.050 -1.220 -0.297", "O -0.588 -1.627 -1.657", "O -0.039 0.029 1.480", "In 0.120 2.207 -0.539", "O -1.743 1.991 0.382", "O -0.675 0.890 -2.207", "O 1.953 1.283 -0.910", "F 0.949 3.381 1.033", "F -0.039 3.829 -1.810", "N 1.952 1.422 2.586", "O -2.275 -2.095 0.811", "O 1.715 -2.490 -2.749", "O 0.397 -3.526 1.265", "H -2.871 0.839 0.120", "H 1.747 2.334 2.118", "H 1.357 -3.652 1.263", "H -1.442 -2.054 -1.822", "H -1.923 2.707 1.008", "H -0.671 -0.113 -2.004", "H 2.649 1.758 -0.430", "H 2.880 1.086 2.313", "H -1.597 1.111 -2.415", "H 1.912 1.520 3.604", "H -2.452 -2.207 1.758", "H -4.325 0.293 0.369", "H 1.193 0.760 2.230", "H -2.796 -1.282 0.524", "H 2.047 -0.223 -0.527", "H -0.863 0.543 1.377", "H 2.181 -1.678 -1.160", "H 1.948 -1.949 -3.518", "H 0.792 -2.214 -2.504"], "the products' complex": ["O 1.689 -3.448 2.151", "In 1.267 -1.564 1.417", "O 2.607 -0.333 0.357", "O 1.537 -0.375 3.157", "O -0.869 -1.061 1.411", "In -0.572 1.341 -1.701", "O -1.006 1.268 0.393", "O -0.733 -0.783 -1.933", "O 1.612 1.387 -1.213", "F -0.703 3.428 -1.647", "F -0.132 1.458 -3.746", "N 0.941 2.077 2.144", "O 0.803 -2.399 -0.661", "O -2.874 1.419 -2.163", "O -2.449 -2.193 -0.488", "H 1.537 -4.105 1.456", "H 3.143 0.171 0.988", "H 2.171 1.375 -2.005", "H 0.934 -0.654 3.862", "H -3.134 2.153 -2.744", "H -0.707 -0.989 -2.879", "H 2.001 0.667 -0.571", "H 1.197 1.161 2.629", "H -3.317 -1.765 -0.445", "H 0.609 2.762 2.828", "H 0.239 -1.737 -1.208", "H 1.762 2.457 1.665", "H 0.181 1.867 1.438", "H -1.911 -1.644 -1.130", "H -0.969 -0.107 1.027", "H -1.440 -1.611 0.813", "H -3.183 0.615 -2.612", "H 1.618 -2.543 -1.167", "H -1.851 1.705 0.577"], "intermediate 3": ["O -0.557 0.919 2.374", "In 1.128 1.356 0.901", "O 2.439 1.687 -0.743", "O -0.476 2.732 -0.015", "O 0.390 -0.308 -0.247", "In -1.655 -0.866 -0.646", "O -1.176 -0.224 -2.814", "O -1.778 -1.162 1.471", "O 2.206 -0.342 2.021", "F -2.375 1.138 -0.532", "F -3.556 -1.485 -1.226", "N -0.943 -2.983 -1.118", "O 0.443 -2.328 2.380", "O 1.820 2.767 2.277", "O 0.815 1.577 -2.849", "H -1.120 0.124 2.069", "H 1.361 1.535 -3.647", "H 0.650 -3.080 1.806", "H -1.265 2.150 -0.251", "H -0.428 -1.971 2.043", "H -1.167 1.668 2.458", "H 1.573 -1.106 2.172", "H 2.509 -0.068 2.901", "H -2.660 -1.385 1.801", "H -1.168 -3.271 -2.074", "H -1.382 -3.660 -0.489", "H 0.070 -3.074 -1.001", "H -0.927 -0.955 -3.402", "H -0.154 3.089 -0.858", "H 0.916 -0.360 -1.059", "H 2.898 2.535 -0.647", "H 2.514 3.296 1.857", "H 1.463 1.639 -2.079", "H -0.407 0.419 -2.835"], "saddle 4": ["O -0.949 0.488 2.452", "In 0.737 0.852 0.980", "O 2.171 0.901 -0.582", "O -0.654 2.258 -0.179", "O -0.137 -0.877 -0.014", "In -2.153 -0.970 -0.651", "O -1.408 -0.435 -2.735", "O -3.707 -2.175 -1.228", "O 1.843 -0.704 2.269", "F -2.874 0.991 -0.512", "F -2.584 -1.201 1.420", "N -0.733 -3.184 -2.127", "O 2.657 1.030 4.132", "O 1.350 2.381 2.292", "O 0.520 1.423 -2.546", "H -1.631 -0.168 2.114", "H 1.270 1.216 -1.898", "H 3.600 1.256 4.137", "H -1.567 1.858 -0.249", "H 2.228 1.671 3.484", "H -1.434 1.298 2.675", "H 2.277 -0.209 3.021", "H 2.562 -1.138 1.781", "H -3.614 -2.385 -2.169", "H -0.831 -3.697 -1.248", "H 0.250 -3.273 -2.396", "H -1.274 -3.706 -2.821", "H -0.984 -1.304 -2.902", "H -0.322 2.237 -1.105", "H 0.450 -1.145 -0.738", "H 2.820 1.603 -0.426", "H 1.870 3.039 1.806", "H 0.920 1.831 -3.328", "H -0.668 0.237 -2.706"]}, "run_times": ["search by a learned potential (OrbMol-v2) plus a model of solvation (34 atoms): 1,101 s on 32 vCPUs (AMD EPYC).", "convergence of saddles, with the descents to their ends, by B3LYP-D4 in C-PCM water, in PySCF, 13 runs (34 atoms): 317 to 1,840 s each on 16 vCPUs (AMD EPYC, Intel Xeon).", "relaxation of the lowest candidates by B3LYP-D4 in C-PCM water, in PySCF, 10 runs (34 atoms): 397 to 1,030 s each on 16 vCPUs (AMD EPYC).", "search by a learned potential (OrbMol-v2) plus a model of solvation, 7 runs (17 to 34 atoms): 74 to 2,454 s each on 16 vCPUs (AMD EPYC, Intel Xeon).", "vibrations by B3LYP-D4 in C-PCM water, in PySCF, 9 runs (34 atoms): 1,464 to 2,221 s each on 32 vCPUs (AMD EPYC, Intel Xeon).", "def2-TZVPD single points in PySCF, in four functionals in SMD water, and in ωB97M-V also in C-PCM and a vacuum, 18 runs (34 atoms): 1,160 to 2,436 s each on 8 vCPUs (AMD EPYC, Intel Xeon).", "relaxation of the lowest candidates by B3LYP-D4 in C-PCM water, in PySCF, 2 runs (17 atoms): 216 to 218 s each on 8 vCPUs (AMD EPYC, Intel Xeon).", "vibrations by B3LYP-D4 in C-PCM water, in PySCF, 4 runs (17 atoms): 160 to 355 s each on 16 vCPUs (AMD EPYC).", "def2-TZVPD single points in PySCF, in four functionals in SMD water, and in ωB97M-V also in C-PCM and a vacuum, 7 runs (2 to 17 atoms): 11 to 475 s each on 4 vCPUs (AMD EPYC).", "relaxation of the lowest candidates by B3LYP-D4 in C-PCM water, in PySCF, 7 runs (2 to 17 atoms): 12 to 290 s each on 4 vCPUs (AMD EPYC, Intel Xeon).", "search by a learned potential (OrbMol-v2) plus a model of solvation, 3 runs (2 to 10 atoms): 11 to 211 s each on 4 vCPUs (AMD EPYC).", "vibrations by B3LYP-D4 in C-PCM water, in PySCF, 3 runs (2 to 10 atoms): 7 to 196 s each on 4 vCPUs (AMD EPYC)."]}